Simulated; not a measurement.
{"formula": "Pd5GaSe", "space_group": "P4/mmm", "property": "electric field gradients and quadrupole couplings", "method": {"name": "r²SCAN", "program": "dft", "known_error": "In our tests on 74 crystals, 83 quadrupole couplings of various elements lay typically 10% from the measured ones, and within 25% four times in five, though small ones can be far off."}, "notes": ["The gradients are for atoms at rest. Vzz is the tensor's principal value of largest size. A coupling is the size of eQVzz/h, for the isotope's tabulated quadrupole moment Q (Stone, IAEA, INDC(NDS)-0833, 2021). A site's number counts its element's sites in the structure's order."], "caution": "Some of these results are doubtful; see the notes after them.", "structure": {"cell": {"a": 3.994, "c": 6.945}, "sites": [["Pd", "1a", 0, 0, 0], ["Pd", "4i", 0, 0.5, 0.2666], ["Ga", "1c", 0.5, 0.5, 0], ["Se", "1b", 0, 0, 0.5]], "relaxed_in": "r²SCAN", "starting_structure": "a calculated one from the Alexandria database"}, "values": {"sites": {"Pd1": {"Vzz_1e21_V_per_m2": null}, "Pd2": {"Vzz_1e21_V_per_m2": null}, "Ga": {"Vzz_1e21_V_per_m2": -1.36, "asymmetry": 0.0, "Vzz_axis": "along c", "isotope": "69Ga", "quadrupole_coupling_size_MHz": 5.63, "highest_NQR_line_MHz": 2.82}, "Se": {"Vzz_1e21_V_per_m2": 4.22, "asymmetry": 0.0}}}, "ground_state": {"method": "r²SCAN", "program": "dft", "energy_above_hull_meV_per_atom": 23, "magnetic_order": "none"}, "notes_on_the_results": {"notes": ["In 10²¹ V/m², Vzz comes out as −1.32 (asymmetry 0.00) at Pd1 and +3.16 (asymmetry 0.20) at Pd2. That isn't given as a value, since it's what is left of large parts that cancel, on which our codes have disagreed.", "By Löwdin's projections, Ga's p orbital along the axis of Vzz holds 0.74 electrons, and the two across it 0.68 each on average. These counts move charge from anions to cations, so they compare only between sites with like neighbours, and to about 0.03 electron. In our tests an imbalance of under 0.2 electron followed the gradient poorly.", "At Se, a coarser mesh of k-points may change the gradient by up to a quarter, or by 0.04 × 10²¹ V/m² where it is small."]}, "run_times": {"this_property": ["r²SCAN single point with electric field gradients (7 atoms, 3,584 k-points): 13 s on 16 vCPUs (AMD EPYC).", "r²SCAN single point with electric field gradients (7 atoms, 1,690 k-points): 21 s on 4 vCPUs (AMD EPYC).", "r²SCAN single point (7 atoms, 810 k-points): 12 s on 4 vCPUs (AMD EPYC).", "Together these used 5.7 vCPU-minutes."]}}